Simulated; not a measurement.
{"formula": "Y2InC", "space_group": "P6_3/mmc", "property": "Bader charges", "method": {"name": "r²SCAN, with Bader's analysis of the density", "program": "our DFT code", "known_error": "In our tests on over 100 crystals, our DFT code's and VASP's mean charges of an element differed by 0.01 e in the median, and by about 0.3 e at most, in perchlorates, where our DFT code's match a calculation with all the electrons."}, "notes": ["A Bader charge is not an oxidation state: in a salt it's usually smaller, and in an alloy it also counts how the atoms share the space.", "Our own script averages the atoms' charges, and gives any maximum of the density on a bond between two like atoms of a non-metal or metalloid to those atoms.", "Electrons between the atoms, as in an electride, count as an atom's unless the density has a maximum there."], "values": {"mean_charges_e": {"Y": 1.71, "In": -1.1, "C": -2.31}, "mean_basin_volumes_Å3": {"Y": 16.3, "In": 38.9, "C": 20.4}}, "structure": {"cell": {"a": 3.613, "c": 16.254}, "sites": [["Y", "4f", "1/3", "2/3", 0.5832], ["In", "2c", "1/3", "2/3", 0.25], ["C", "2a", 0, 0, 0]], "relaxed_in": "r²SCAN", "starting_structure": "a calculated one from the Alexandria database"}, "ground_state": {"method": "r²SCAN", "program": "our DFT code", "energy_above_hull_meV_per_atom": 91, "magnetic_order": "none"}, "run_times": {"this_property": ["Our DFT code, r²SCAN single point with Bader charges (8 atoms, 588 k-points, spin-polarised): 45 s on 4 vCPUs (Intel Xeon)."]}}